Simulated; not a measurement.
{"material": "amorphous SiO₂/largely crystalline HfO₂ with an oxide layer of 75% Ga and 25% Mo", "family": "dipole layers between amorphous silica and largely crystalline hafnia", "design": {"dopant": "Mo", "codopant": "Ga", "share": 75}, "added_cations_1e14_per_cm2": {"Ga": 5.44, "Mo": 1.81}, "method": "Learned potentials made this structure. NEP89 quenched the two films, and PET-MAD relaxed them, and then, with every mass set to 25 u, melted the middle of the stack at 5000 K, held it at 3200 K for 4.5 ps, cooled it to 1400 K in 9 ps and then to 100 K, and relaxed it. r²SCAN at 500 eV (PAW, Γ point, dipole correction) then relaxed it for up to 12 steps, towards 0.12 eV/Å. Atoms tagged 0 stayed where the potentials put them, and those tagged 2 moved as one body. The undoped stacks' and crystalline oxides' values were calculated beforehand in the DFT code, with the same PAW files. A threshold shift is the vacuum step of a blank, which is the same stack with a layer of HfO₂, less this stack's.", "check_against_measurements": "This method missed its check: for six elements, differences between mean shifts were 0.32 V off, where 0.25 was allowed and predicting no change gives 0.44. That supports a large change's direction, and not its size. The other quantities are unchecked. No measured shift was compared for Ga. No measured shift was compared for Mo.", "limits": "There is no silicon channel, gate metal or fixed charge, and the layer was put at the interface by hand. The potentials have no explicit long-range electrostatics. PET-MAD's energies favour large dipoles more than r²SCAN's do, so it probably exaggerates differences between layers. The slab's free faces can set its gap. The melt's height is fixed by an assumed volume for each oxide, which the added thickness mostly repeats.", "note": "This is one small glass. Its step scatters from glass to glass by 0.6 to 1.2 V, depending on the layer, so only the mean of many is a prediction. A state's shares are as the DFT code divides it among the atoms, and another division would give other shares.", "zero_of_the_shifts": "The blank only adds HfO₂ to HfO₂, which should shift nothing, yet its vacuum step lies 0.26 ± 0.05 V from that of the stack with no layer, for an unknown cause. So the zero of these shifts is unsure by about that much, and those from the blank were mostly more negative than the measured ones.", "threshold_shift_of_all_cells_V": {"mean": 0.204, "standard_error": 0.068, "cells": 126, "mean_from_the_stack_with_no_layer": 0.467}, "r2SCAN": {"vacuum_step_hafnia_less_silica_eV": -0.269, "slab_gap_eV": 2.081, "highest_filled_state_shares": {"Si": 0.0, "O": 0.95, "Hf": 0.05, "Mo": 0.0, "Ga": 0.0}, "lowest_empty_state_shares": {"Si": 0.0, "O": 0.36, "Hf": 0.02, "Mo": 0.61, "Ga": 0.01}, "threshold_shift_V": -1.136, "largest_force_left_eV_per_angstrom": 0.068, "dopants": {"Ga": {"effective_coordination_number": 4.04, "oxygen_bond_angstrom": 1.878, "share_of_its_oxygens_on_Si": 0.15, "share_of_its_oxygens_on_Hf": 0.7}, "Mo": {"effective_coordination_number": 4.03, "oxygen_bond_angstrom": 1.802, "share_of_its_oxygens_on_Si": 0.0, "share_of_its_oxygens_on_Hf": 0.56}}, "Si_O_Si_bridges": 46, "oxygens_on_one_Si": 4, "O_O_bonds": 0}, "structure_from_the_learned_potentials": {"cell_angstrom": [10.5, 10.5, 29.0], "elements": "Si O Si O O Si Si O Si O O O O Si O Si O O O O Si O Si O O Si Si Si O O O O Si O O Si O O O Si O O O Si O Si O O O O O O O Si Si O O O O O O O Si Si Si O Si O O Si O O O Hf O O O Hf Hf O Hf O O O O O O O O O O Hf O O O Hf O O O Hf O O O O O Hf O O O Hf O Hf O Hf Hf O Hf O O O O O Hf Hf O Hf Hf O O O Hf O Hf Hf O O Hf O O O Hf O Hf Hf O Mo Mo O O Ga O O Ga Ga O O O O Ga O O O O Ga O Ga O", "tags": "00001100011011111111101000011110101011010100110101001100111000000000110012211121221212212221111111212211222122122122121112221111221221122122211111111111111111111111111", "positions_angstrom": [[4.75, 7.036, 8.569], [2.42, 5.132, 5.823], [0.911, 1.338, 6.088], [9.968, 1.146, 5.319], [8.598, 1.412, 11.967], [7.261, 5.552, 9.238], [4.015, 5.354, 6.201], [6.361, 6.863, 8.779], [9.177, 10.267, 5.752], [1.422, 9.218, 9.334], [7.067, 9.938, 11.849], [8.077, 5.046, 7.922], [2.138, 4.362, 12.336], [3.736, 0.962, 10.635], [6.546, 4.384, 10.167], [1.483, 9.772, 10.859], [3.318, 4.551, 10.056], [10.395, 7.432, 10.014], [4.416, 1.09, 9.191], [2.163, 0.696, 10.549], [2.002, 4.879, 9.179], [4.184, 5.686, 7.81], [3.983, 8.536, 11.377], [8.884, 2.545, 8.034], [4.571, 6.675, 5.413], [6.017, 2.934, 6.176], [1.333, 4.062, 6.417], [7.187, 0.952, 11.304], [2.362, 8.664, 11.643], [7.465, 4.227, 12.868], [4.43, 10.122, 11.249], [9.097, 10.41, 7.392], [0.668, 4.17, 11.661], [2.568, 8.235, 5.432], [3.703, 2.335, 11.469], [8.727, 3.839, 7.061], [0.219, 10.265, 11.759], [7.033, 0.968, 9.675], [7.56, 3.459, 5.972], [9.539, 6.649, 11.113], [10.188, 4.301, 6.424], [6.251, 2.217, 11.736], [1.618, 2.688, 5.582], [0.97, 7.788, 8.785], [1.892, 6.458, 8.797], [10.076, 1.233, 11.397], [4.386, 8.223, 7.509], [0.279, 2.62, 11.862], [6.209, 0.022, 7.428], [9.867, 0.975, 9.825], [0.701, 8.116, 7.25], [10.209, 9.089, 5.232], [0.708, 4.501, 10.081], [3.505, 3.923, 11.547], [6.171, 10.5, 5.798], [0.667, 1.459, 7.688], [8.314, 6.056, 10.319], [4.89, 4.46, 12.19], [4.235, 7.605, 10.034], [5.818, 1.536, 5.337], [7.659, 10.104, 5.222], [1.819, 3.884, 7.938], [4.148, 8.184, 5.886], [5.887, 1.155, 8.538], [1.2, 8.951, 5.946], [4.926, 4.071, 5.784], [9.696, 1.158, 8.278], [5.078, 9.391, 5.297], [10.135, 5.405, 12.092], [6.333, 3.842, 11.716], [1.77, 10.483, 5.958], [5.759, 2.565, 7.747], [4.221, 7.576, 19.861], [4.268, 2.459, 23.353], [0.268, 9.463, 21.765], [6.634, 0.677, 20.102], [9.641, 9.743, 14.057], [5.337, 9.363, 19.585], [6.934, 7.709, 22.251], [0.514, 4.309, 16.48], [4.271, 5.958, 23.352], [3.125, 0.71, 23.775], [8.932, 2.713, 17.964], [5.567, 7.708, 23.723], [6.906, 9.431, 18.084], [0.27, 5.961, 21.765], [5.518, 9.462, 21.767], [1.36, 4.397, 19.868], [0.315, 4.209, 23.72], [8.044, 2.459, 21.962], [8.046, 5.96, 21.96], [2.155, 4.101, 18.049], [8.997, 5.767, 17.776], [6.39, 6.14, 18.177], [6.058, 4.293, 19.936], [7.9, 7.604, 18.334], [7.145, 9.078, 14.639], [1.558, 0.498, 20.066], [8.374, 4.21, 23.773], [10.33, 5.792, 19.703], [5.516, 2.46, 21.766], [3.126, 7.71, 23.774], [5.623, 2.476, 14.569], [1.407, 9.36, 18.029], [0.265, 2.458, 21.762], [9.52, 2.458, 23.35], [3.124, 4.21, 23.778], [8.816, 2.919, 15.054], [5.566, 4.208, 23.722], [9.522, 9.458, 23.353], [3.669, 4.003, 16.233], [9.519, 5.958, 23.35], [0.318, 0.71, 23.722], [7.847, 0.81, 18.372], [1.683, 4.21, 22.249], [2.796, 9.46, 21.963], [2.656, 0.575, 18.361], [5.518, 5.959, 21.765], [1.409, 2.059, 17.379], [9.454, 7.72, 19.568], [8.769, 4.6, 19.922], [8.376, 0.711, 23.777], [4.27, 9.46, 23.352], [6.933, 0.71, 22.252], [1.068, 6.212, 18.009], [0.248, 9.452, 19.687], [10.038, 2.297, 16.453], [9.306, 5.71, 14.865], [2.793, 2.46, 21.964], [2.797, 5.958, 21.963], [5.174, 2.32, 19.727], [5.566, 0.711, 23.724], [1.683, 0.709, 22.248], [2.707, 7.619, 18.485], [3.666, 5.635, 18.193], [8.045, 9.46, 21.969], [1.685, 7.709, 22.249], [4.176, 0.553, 19.769], [8.376, 7.707, 23.777], [0.317, 7.711, 23.721], [6.932, 4.209, 22.249], [6.472, 2.402, 18.204], [5.59, 7.819, 14.426], [7.552, 4.243, 18.379], [3.881, 9.274, 18.1], [4.02, 2.392, 15.429], [10.346, 6.089, 16.283], [1.526, 7.7, 20.123], [4.65, 7.949, 12.698], [8.838, 9.438, 15.627], [6.738, 7.731, 20.125], [6.572, 4.456, 16.337], [8.258, 5.899, 13.385], [5.406, 6.147, 19.856], [6.669, 6.336, 14.071], [3.978, 1.098, 16.626], [4.643, 7.053, 15.941], [9.079, 7.952, 16.659], [5.016, 5.489, 16.791], [2.778, 2.081, 14.319], [8.987, 0.482, 16.63], [1.022, 7.089, 15.603], [9.274, 0.186, 19.455], [8.267, 9.272, 13.03], [8.822, 7.458, 12.368], [7.145, 3.517, 14.839], [3.463, 2.786, 18.825]]}, "structure_after_r2SCAN": {"cell_angstrom": [10.5, 10.5, 29.0], "elements": "Si O Si O O Si Si O Si O O O O Si O Si O O O O Si O Si O O Si Si Si O O O O Si O O Si O O O Si O O O Si O Si O O O O O O O Si Si O O O O O O O Si Si Si O Si O O Si O O O Hf O O O Hf Hf O Hf O O O O O O O O O O Hf O O O Hf O O O Hf O O O O O Hf O O O Hf O Hf O Hf Hf O Hf O O O O O Hf Hf O Hf Hf O O O Hf O Hf Hf O O Hf O O O Hf O Hf Hf O Mo Mo O O Ga O O Ga Ga O O O O Ga O O O O Ga O Ga O", "tags": "00001100011011111111101000011110101011010100110101001100111000000000110012211121221212212221111111212211222122122122121112221111221221122122211111111111111111111111111", "positions_angstrom": [[4.75, 7.036, 8.569], [2.42, 5.132, 5.823], [0.911, 1.338, 6.088], [9.968, 1.146, 5.319], [8.592, 1.416, 11.961], [7.262, 5.553, 9.237], [4.015, 5.354, 6.201], [6.361, 6.863, 8.779], [9.177, 10.267, 5.752], [1.411, 9.224, 9.325], [7.067, 9.934, 11.827], [8.077, 5.046, 7.922], [2.141, 4.357, 12.33], [3.73, 0.956, 10.617], [6.543, 4.391, 10.161], [1.478, 9.776, 10.853], [3.32, 4.562, 10.051], [10.408, 7.428, 10.023], [4.411, 1.073, 9.171], [2.159, 0.694, 10.528], [2.0, 4.879, 9.179], [4.184, 5.686, 7.81], [3.976, 8.532, 11.366], [8.884, 2.545, 8.034], [4.571, 6.675, 5.413], [6.017, 2.934, 6.176], [1.333, 4.062, 6.417], [7.184, 0.952, 11.299], [2.354, 8.66, 11.623], [7.462, 4.22, 12.84], [4.421, 10.116, 11.236], [9.097, 10.41, 7.392], [0.667, 4.169, 11.663], [2.568, 8.235, 5.432], [3.703, 2.336, 11.433], [8.727, 3.839, 7.061], [0.22, 10.27, 11.755], [7.034, 0.976, 9.667], [7.56, 3.459, 5.972], [9.536, 6.653, 11.117], [10.188, 4.301, 6.424], [6.243, 2.214, 11.717], [1.618, 2.688, 5.582], [0.97, 7.788, 8.785], [1.886, 6.454, 8.782], [10.07, 1.232, 11.397], [4.386, 8.223, 7.509], [0.274, 2.62, 11.856], [6.209, 0.022, 7.428], [9.857, 0.972, 9.824], [0.701, 8.116, 7.25], [10.209, 9.089, 5.232], [0.712, 4.496, 10.083], [3.504, 3.92, 11.538], [6.171, 10.5, 5.798], [0.667, 1.459, 7.688], [8.328, 6.06, 10.298], [4.886, 4.452, 12.186], [4.216, 7.597, 10.021], [5.818, 1.536, 5.337], [7.659, 10.104, 5.222], [1.819, 3.884, 7.938], [4.148, 8.184, 5.886], [5.887, 1.155, 8.538], [1.2, 8.951, 5.946], [4.926, 4.071, 5.784], [9.696, 1.158, 8.278], [5.078, 9.391, 5.297], [10.133, 5.401, 12.086], [6.328, 3.838, 11.708], [1.77, 10.483, 5.958], [5.759, 2.565, 7.747], [4.128, 7.529, 19.838], [4.147, 2.424, 23.349], [0.146, 9.428, 21.761], [6.532, 0.639, 20.08], [9.613, 9.698, 14.05], [5.243, 9.335, 19.569], [6.813, 7.674, 22.247], [0.442, 4.286, 16.49], [4.149, 5.923, 23.348], [3.004, 0.675, 23.771], [8.842, 2.681, 17.94], [5.446, 7.673, 23.719], [6.816, 9.39, 18.062], [0.149, 5.926, 21.761], [5.397, 9.427, 21.763], [1.263, 4.381, 19.832], [0.194, 4.174, 23.716], [7.923, 2.424, 21.958], [7.925, 5.925, 21.956], [2.076, 4.065, 18.041], [8.898, 5.741, 17.763], [6.288, 6.098, 18.17], [5.972, 4.264, 19.936], [7.811, 7.569, 18.32], [7.104, 9.074, 14.636], [1.456, 0.464, 20.047], [8.253, 4.175, 23.769], [10.231, 5.771, 19.706], [5.394, 2.426, 21.762], [3.005, 7.675, 23.77], [5.664, 2.394, 14.59], [1.309, 9.329, 18.02], [0.144, 2.423, 21.758], [9.398, 2.423, 23.346], [3.002, 4.175, 23.774], [8.808, 2.877, 15.007], [5.444, 4.173, 23.718], [9.401, 9.424, 23.349], [3.674, 3.95, 16.186], [9.398, 5.923, 23.346], [0.197, 0.676, 23.718], [7.75, 0.772, 18.352], [1.562, 4.175, 22.245], [2.675, 9.425, 21.959], [2.559, 0.532, 18.356], [5.397, 5.924, 21.761], [1.349, 2.015, 17.349], [9.352, 7.69, 19.553], [8.686, 4.564, 19.915], [8.255, 0.676, 23.773], [4.149, 9.425, 23.348], [6.812, 0.675, 22.248], [0.95, 6.225, 17.993], [0.153, 9.42, 19.688], [9.981, 2.27, 16.461], [9.246, 5.654, 14.875], [2.672, 2.425, 21.96], [2.676, 5.924, 21.959], [5.086, 2.282, 19.724], [5.445, 0.676, 23.72], [1.561, 0.674, 22.244], [2.606, 7.588, 18.481], [3.544, 5.613, 18.117], [7.924, 9.425, 21.965], [1.564, 7.674, 22.245], [4.08, 0.524, 19.746], [8.255, 7.672, 23.773], [0.196, 7.676, 23.717], [6.811, 4.174, 22.245], [6.38, 2.374, 18.195], [5.56, 7.798, 14.413], [7.475, 4.204, 18.382], [3.792, 9.235, 18.091], [4.041, 2.33, 15.42], [10.274, 6.078, 16.292], [1.424, 7.665, 20.113], [4.639, 7.928, 12.671], [8.803, 9.412, 15.624], [6.642, 7.693, 20.109], [6.553, 4.445, 16.321], [8.25, 5.875, 13.374], [5.334, 6.123, 19.863], [6.662, 6.345, 14.034], [3.942, 1.06, 16.635], [4.622, 7.006, 15.904], [9.015, 7.919, 16.65], [4.953, 5.444, 16.77], [2.841, 2.01, 14.27], [8.91, 0.454, 16.614], [0.941, 7.073, 15.588], [9.167, 0.132, 19.427], [8.222, 9.243, 13.036], [8.805, 7.45, 12.361], [7.143, 3.488, 14.857], [3.384, 2.78, 18.819]]}, "run_times": ["melt and quench of 2 cells with the learned potential PET-MAD, 64 runs (167 atoms): 2,276 to 6,122 s each on 4 vCPUs (AMD EPYC, Intel Xeon).", "r²SCAN relaxation, 128 runs (167 atoms): 87 to 890 s each on 16 vCPUs (AMD EPYC, Intel Xeon).", "HSE06 single point, 4 runs (167 atoms): 673 to 1,024 s each on 16 vCPUs (AMD EPYC, Intel Xeon)."]}